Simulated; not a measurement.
{"formula": "MnS", "space_group": "Fm-3m", "property": "the elastic constants, and the bulk, shear and Young's moduli", "method": {"name": "small strains, starting from the crystal as relaxed in RPBE", "program": "our DFT code", "run_in": "RPBE", "as_run": ["Our DFT code strained the relaxed crystal, in RPBE."], "in_general": "The cell is strained slightly along each independent direction, its atoms are relaxed, and the elastic constants are read from the stresses, in the ground state's own method and magnetic order. The moduli are Hill's means for a dense polycrystal at 0 K. They say how a perfect crystal gives at first, and nothing of when it yields or breaks. Our DFT code, VASP or ABINIT gives the forces and stresses, and our own scripts fit the constants to them. Outside our DFT code they also relax the atoms, and they correct VASP's stress for its cutoff."}, "notes": ["Our DFT code strained the relaxed crystal, in RPBE."], "values": {"bulk_modulus_in_GPa": 70, "shear_modulus_in_GPa": 38, "Young's_modulus_in_GPa": 97}, "structure": {"cell": {"a": 5.209}, "sites": [["Mn", "4a", 0, 0, 0], ["S", "4b", 0.5, 0.5, 0.5]], "relaxed_in": "RPBE", "starting_structure": "a measured one from the Crystallography Open Database"}, "notes_on_the_results": {"notes": ["Elastic constants in GPa (atoms relaxed under strains of about 1%, averaged over magnetic domains): C₁₁ = 120, C₁₂ = 45.4, C₄₄ = 38.5.", "A polycrystal, by Hill's mean: bulk modulus 70.4 GPa, shear modulus 38.1 GPa, Young's modulus 96.9 GPa, Poisson's ratio 0.27."]}, "run_times": {"this_calculation": ["Our DFT code, RPBE relaxation in a fixed cell for the elastic constants, 5 runs (4 atoms, 256 k-points, spin-polarised, 1 step): 3 to 5 s each on 4 vCPUs (AMD EPYC), summing to 20 s."]}}